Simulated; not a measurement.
{"series": "NiCp2* → Ni(Cp)* + (Cp)* (Cp is cyclopentadienyl, C5H5) on NiSi(111)", "what_changes": "the layer that covers the face", "about": "These values are gathered from the members' own records, and the series may have further members that aren't given here. A pair of members is compared in the methods that have both. The methods disagree on it if two put it in opposite orders, each by more than any stated margin, and it's otherwise too close to tell if one is within that margin. Signs are counted likewise. A percentage is null where the mean size is within the margin. Agreement between methods doesn't show that they're right.", "quantities": [{"quantity": "the top above the free molecule, in eV", "methods_and_checks": ["Plane-wave PAW DFT. rev-vdW-DF2 made the structures and vibrations, from starts that learned potentials proposed, and r²SCAN+rVV10, optB88-vdW and RPBE are single points on those structures. optB88-vdW is close kin to rev-vdW-DF2, so their agreement shows little. RPBE has no dispersion, so it binds large fragments too weakly, to the slab and to each other. A star marks what is adsorbed. Energies are electronic, with no zero-point energy unless they say so. PET-MAD ran with D3 dispersion. A covered cell keeps its whole layer, and no barrier to getting through that is counted. Against 15 barriers of small molecules on Ru, Rh, Ir and NiAl, derived from measurements (three are those of functionals that match molecular beams, one of them RPBE), the mean absolute error was 0.41 eV (46% of the mean size) in rev-vdW-DF2, 0.50 (55%) in r²SCAN+rVV10, 0.35 (39%) in optB88-vdW and 0.16 (18%) in RPBE. On average rev-vdW-DF2 put the 7 from the gas 0.56 eV (77%) too low, the 5 splittings on the surface 0.29 eV (31%) too low and the 3 recombinations 0.28 eV (22%) too high. In rev-vdW-DF2, 29 differences between them of over 0.2 eV (0.87 on average) were 58% off, and 86% had the right sign. So rev-vdW-DF2 missed our pass mark (0.2 eV and 25%, with differences under 50% off and 85% right in sign). RPBE met it. Trends between faces are barely tested. No measured case had a halogen, a precursor or a large ligand, or was on Mo or a silicide. That check is of clean faces. Among spectators only two values were checked, water's binding among O on Ru and CO's barrier to burning among O on Rh (with 0.44 of a layer, against the measured 0.5), and the mean absolute error was 0.18 eV (20% of the mean size) in rev-vdW-DF2, 0.33 (37%) in r²SCAN+rVV10, 0.18 (21%) in optB88-vdW and 0.27 (30%) in RPBE. These are too few for a pass."], "members": [{"member": "none", "note": "The saddle's mode hardly changes the reacting Ni–C distance, so it's mainly another motion, such as a turn, a slide or an approach to the slab.", "rev-vdW-DF2": -0.56, "r²SCAN+rVV10": -0.29, "optB88-vdW": -0.56, "RPBE": 0.9}, {"member": "(Cp)*, 2 in the cell, or 1.3 a nm² (Cp is cyclopentadienyl, C5H5)", "note": "The saddle's mode hardly changes the reacting Ni–C distance, so it's mainly another motion, such as a turn, a slide or an approach to the slab. Its own record lists doubts.", "rev-vdW-DF2": -0.42, "r²SCAN+rVV10": -0.28, "optB88-vdW": -0.64, "RPBE": 0.91}, {"member": "(Cp)*, 3 in the cell, or 1.9 a nm² (Cp is cyclopentadienyl, C5H5)", "note": "Its own record lists doubts.", "rev-vdW-DF2": -0.15, "r²SCAN+rVV10": -0.2, "optB88-vdW": -0.33, "RPBE": 1.75}, {"member": "H*, 4 in the cell, or 2.6 a nm²", "note": "The reactants are still whole on both sides of this saddle, so it only changes how they're bound. Its own record lists doubts.", "rev-vdW-DF2": 0.0, "r²SCAN+rVV10": 0.09, "optB88-vdW": -0.07, "RPBE": 1.31}, {"member": "N(CH3)2*, 4 in the cell, or 2.6 a nm²", "note": "On the lowest proposed path DFT couldn't converge this step's saddle, so the barrier is only an estimate, which may be too high or too low. Its own record lists doubts.", "rev-vdW-DF2": 0.21, "r²SCAN+rVV10": 0.21, "optB88-vdW": 0.03, "RPBE": 2.28}, {"member": "I*, 6 in the cell, or 3.9 a nm²", "note": "Its own record lists doubts. ", "rev-vdW-DF2": -0.25, "r²SCAN+rVV10": 0.08, "optB88-vdW": -0.32, "RPBE": 2.14}, {"member": "CH3*, 8 in the cell, or 5.2 a nm²", "note": "The saddle's mode hardly changes the reacting Ni–C distance, so it's mainly another motion, such as a turn, a slide or an approach to the slab. Its own record lists doubts.", "r²SCAN+rVV10": 1.4, "optB88-vdW": 1.22, "RPBE": 3.88}, {"member": "Cl*, 8 in the cell, or 5.2 a nm²", "note": "Its own record lists doubts. ", "rev-vdW-DF2": 0.25, "r²SCAN+rVV10": 0.58, "optB88-vdW": 0.17, "RPBE": 2.84}, {"member": "Ni*, 12 in the cell, or 7.8 a nm²", "note": "Its own record lists doubts.", "rev-vdW-DF2": -3.28, "r²SCAN+rVV10": -3.29, "optB88-vdW": -3.21, "RPBE": -1.05}]}]}